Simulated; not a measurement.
{"step": "(CH3)3CNH2* → CH3C(CH2)(CH3)NH2* + H*", "covered_by": "acac*, 4 in the cell, or 2.5 a nm²", "abbreviations": {"acac": "acetylacetonate, C5H7O2"}, "face": "Ru(0001)", "about": "Part of a network of reactions for the thermal atomic layer deposition of Ru on itself. The slab was cut from the crystal at rev-vdW-DF2's lattice (a = 2.711, c = 4.276 Å), and is 6.4 Å thick, with its lowest 50% of atoms held. In rev-vdW-DF2's tests of this slab with Cl, CO and an adatom, a finer k-mesh than the energies' moved an energy of adsorption by up to 0.01 eV (0.5%), a wider cell (where the site was the same) by 0.01 eV (0.6%), and more held layers by 0.07 eV (3.3%), where the percentages are of those energies' mean size.", "method": "Plane-wave PAW DFT in our DFT code. rev-vdW-DF2 made the structures and vibrations, from starts that learned potentials proposed, and r²SCAN+rVV10, optB88-vdW and RPBE are single points on those structures. optB88-vdW is close kin to rev-vdW-DF2, so their agreement shows little. RPBE has no dispersion, so it binds large fragments too weakly, to the slab and to each other. A star marks what is adsorbed. Energies are electronic, with no zero-point energy unless they say so. PET-MAD ran with D3 dispersion. The slab is Ru100, with its lowest 50 atoms held, in a cell of 1.59 nm² by 25 Å, with a dipole correction. Its k-mesh is 2×2 shifted for structures and 3×3 shifted for energies, which are extrapolated from a Gaussian smearing of 0.2 eV. Each energy had a search for lower electronic states. rev-vdW-DF2's also tested for a magnet, and the other methods have spin only where it found one. In a bond or a structure the slab's atoms are marked (s) and the layer's (l), and z is from the slab's highest atom under the layer alone. Atoms count as bonded within 1.22 times the sum of their covalent radii plus 0.1 Å, and hollows of different stacking aren't told apart. Wavenumbers are with the slab held still, so by the reduced mass the stretch of a bond to one of its atoms is too low, by up to about half where that atom is much the lighter. The layer is held still too, so the stretch of a heavy atom's bond to one of its light atoms can be several times too low. The layer's copies are spectators, and whatever the equation names is added to them. Every structure has that same count, which stay whole on the slab but are arranged anew, and its energy is taken against the layer alone, as its own search arranged it, which needn't be the lowest way. What is added can squeeze the spectators into the rest of a small cell, which can cost more than on a wide face at this coverage. Only a metal atom that is added, bare or in a complex, may bond to spectators, and not if one of its ligands is their like. Any other bond to one counts as another species, and so as another step. Whether such a layer would form, or last at a process's temperature, isn't tested here. Each reactant and product is at its lowest found, in a cell of its own with the whole layer.", "the_layer_alone_in_rev-vdW-DF2": {"copies_by_their_bonds": {"C to 1 Ru (×2); O to 1 Ru (×2)": 2, "C to 1 Ru (×3); O to 1 Ru; O to 2 Ru": 1, "C to 1 Ru; H to 1 Ru (×2); O to 1 Ru (×2)": 1}}, "search": "The learned potential PET-MAD began 18 scans and 40 guesses with the bonds half made, tried tops in 64 further arrangements of the spectators, and refined the lowest. DFT tried 2 of its lowest paths, and a lower one may exist. Moves between sites, of the spectators too, are taken to be faster than the step.", "known_errors": ["Against 15 barriers of small molecules on Ru, Rh, Ir and NiAl, derived from measurements (three are those of functionals that match molecular beams, one of them RPBE), the mean absolute error was 0.41 eV (46% of the mean size) in rev-vdW-DF2, 0.50 (55%) in r²SCAN+rVV10, 0.35 (39%) in optB88-vdW and 0.16 (18%) in RPBE. On average rev-vdW-DF2 put the 7 from the gas 0.56 eV (77%) too low, the 5 splittings on the surface 0.29 eV (31%) too low and the 3 recombinations 0.28 eV (22%) too high. In rev-vdW-DF2, 29 differences between them of over 0.2 eV (0.87 on average) were 58% off, and 86% had the right sign. So rev-vdW-DF2 missed our pass mark (0.2 eV and 25%, with differences under 50% off and 85% right in sign). RPBE met it. Trends between faces are barely tested. No measured case had a halogen, a precursor or a large ligand, or was on Mo or a silicide.", "That check is of clean faces. Among spectators only two values were checked, water's binding among O on Ru and CO's barrier to burning among O on Rh (with 0.44 of a layer, against the measured 0.5), and the mean absolute error was 0.18 eV (20% of the mean size) in rev-vdW-DF2, 0.33 (37%) in r²SCAN+rVV10, 0.18 (21%) in optB88-vdW and 0.27 (30%) in RPBE. These are too few for a pass.", "A lower arrangement may exist. A fragment that is no step's reactant has seldom had such a start.", "Of 161 random states and tops on covered faces, a search twice as long from another seed found one lower by over 0.1 eV for 29 (18%), by 1.12 eV at most, and only a higher one for 25. It found one for 1 of the 2 that had none.", "In 14 random cases with no spin in the narrower cells, VASP's r²SCAN+rVV10 gave the saddles' heights over their two ends within 0.008 eV of this program's on average (1.0% of their mean size), and 0.04 eV at worst."], "outcome": "The top is a saddle that was converged on DFT's forces, with a negative curvature along its mode. DFT relaxations from its two sides gave the structures before and after it. Those could stop at 0.05 eV/Å, so either may be a shelf and no true minimum.", "top_above_the_reactants_eV": {"covered": {"rev-vdW-DF2": 0.46, "r²SCAN+rVV10": 0.52}, "clean": {"rev-vdW-DF2": 0.57, "r²SCAN+rVV10": 0.56, "optB88-vdW": 0.69, "RPBE": 0.85}}, "top_above_the_free_molecule_eV": {"covered": {"rev-vdW-DF2": -0.45, "r²SCAN+rVV10": -0.56, "optB88-vdW": -0.66, "RPBE": 1.25, "range": "1.91 eV, 262% of their mean size (0.21 eV without RPBE)", "signs": "differ, but only by RPBE's"}, "clean": {"rev-vdW-DF2": -0.86, "r²SCAN+rVV10": -1.09, "optB88-vdW": -0.79, "RPBE": 0.54}}, "rise_of_the_top_from_the_clean_face_eV": {"rev-vdW-DF2": 0.41, "r²SCAN+rVV10": 0.53, "optB88-vdW": 0.13, "RPBE": 0.7, "range": "0.57 eV, 129% of their mean size (0.40 eV without RPBE)", "signs": "agree"}, "rates": {"about": "By transition-state theory, at kT/h over the highest in free energy of the top and the two sides, with no tunnelling, diffusion or count of equivalent paths. Where two fragments meet, a constant is per site, and is to be multiplied by both coverages. The adsorbate's atoms vibrate harmonically on a rigid slab, with imaginary modes and those under 50 cm⁻¹ raised to that, which understates the entropy of what is loosely bound. They leave out the layer's own vibrations and the entropy of its arrangements. The products apart have no energy here, so no rise to them is counted.", "°C": [200, 300, 400], "forward": {"rev-vdW-DF2_zero_point_change_to_the_top_eV": -0.15, "rev-vdW-DF2_prefactor_over_the_top_at_300_°C_per_s": "1.4e+12", "log10_rate_constant_per_s": {"rev-vdW-DF2": [8.8, 9.4, 9.9], "r²SCAN+rVV10": [8.1, 8.9, 9.4], "optB88-vdW": [9.8, 10.2, 10.5], "RPBE": [11.5, 11.6, 11.7], "range": [3.4, 2.7, 2.3], "range_without_RPBE": [1.7, 1.3, 1.1]}}, "from_the_gas": {"about": "Of an ideal gas that is trapped at every collision, and then either leaves or takes this step, on 15 sites a nm². It assumes a free way to where the path begins, which may be a ready hole in the layer, so the real chance may be orders of magnitude lower.", "collisions_per_site_and_s_at_10_Pa": [9400.0, 8600.0, 7900.0], "log10_chance_per_collision_if_the_way_in_is_free": {"rev-vdW-DF2": [-0.7, -1.5, -2.0], "r²SCAN+rVV10": [-0.1, -0.6, -1.2], "optB88-vdW": [0.0, -0.2, -0.6], "RPBE": [-18.7, -16.4, -14.8], "range": [18.7, 16.2, 14.2], "range_without_RPBE": [0.7, 1.3, 1.4]}}}, "in_rev-vdW-DF2": {"apart": {"(CH3)3CNH2*": "N to 1 Ru", "H*": "H to 3 Ru"}, "along_the_path": {"before": {"eV_against_the_top_on_the_structures_mesh": -0.51, "parting_C6–H7_Å": 1.13, "bonded": "N to 1 Ru"}, "top": {"eV_against_the_top_on_the_structures_mesh": 0.0, "parting_C6–H7_Å": 1.58, "bonded": "C to 1 Ru; H to 1 Ru; N to 1 Ru"}, "after": {"eV_against_the_top_on_the_structures_mesh": -0.25, "parting_C6–H7_Å": 2.18, "bonded": "C to 1 Ru; H to 3 Ru; N to 1 Ru"}}, "at_the_top": {"bonds_to_the_slab_Å": {"C6–Ru(s)": [2.3], "H7–Ru(s)": [1.73], "N14–Ru(s)": [2.19]}, "own_bonds_Å": {"C1–C5": 1.52, "C5–C6": 1.52, "C5–C10": 1.54, "C5–N14": 1.49}, "bader_charge_e": -0.0, "bader_charges_e": {"C1": -0.0, "C5": 0.34, "C6": -0.17, "C10": 0.01, "N14": -0.99}, "work_function_eV": {"the_layer_alone": 3.63, "with_it": 3.45}, "wavenumbers_cm-1": "918i 115 126 147 190 232 243 249 304 370 391 425 446 511 571 627 721 778 910 918 938 977 1016 1060 1099 1128 1180 1232 1321 1338 1352 1367 1411 1423 1438 1451 1545 1562 2829 2928 2966 2983 2994 3009 3021 3097 3326 3404", "to_the_nearest_spectators_Å": ["H3–H(l) 1.92", "H15–O(l) 1.95", "H16–O(l) 1.98"], "structure_Å": "C1 0.00 0.00 3.15; H2 0.90 -0.07 3.78; H3 0.24 -0.50 2.19; H4 -0.82 -0.53 3.66; C5 -0.38 1.45 2.90; C6 -1.73 1.58 2.20; H7 -1.72 0.47 1.07; H8 -2.50 0.98 2.70; H9 -2.06 2.62 2.22; C10 -0.43 2.20 4.25; H11 -0.65 3.26 4.08; H12 0.54 2.11 4.77; H13 -1.21 1.77 4.89; N14 0.69 2.06 2.06; H15 0.62 3.08 2.16; H16 1.61 1.79 2.42; Ru(s) -1.76 1.74 -0.09; Ru(s) 0.91 1.77 -0.10; H(l) -0.45 -2.25 2.53; O(l) -0.73 4.47 1.88; O(l) 3.40 1.10 1.94"}}, "notes": ["Some of the clean face's values are from a cell of another width.", "In RPBE the reactant lies above the free molecule at this structure, so barriers and rates from that state mean little there."], "doubts": ["The barrier to getting through the layer from the gas has no estimate here, and may be what limits this step."], "run_times": ["a search for a fragment's layers with the learned potential PET-MAD (226 atoms): 8,138 s on 16 vCPUs (AMD EPYC).", "anneals by molecular dynamics, and relaxations with a learned potential, and not DFT (156 atoms): 108 s on one shared H100.", "relaxations with a learned potential, and not DFT (156 atoms): 3 s on one shared H100.", "rev-vdW-DF2 relaxation of a slab in our DFT code, 4 runs (156 atoms): 301 to 1,219 s each on 16 vCPUs (AMD EPYC).", "a run of our DFT code that needed more memory (156 atoms): 382 s on 16 vCPUs (AMD EPYC).", "rev-vdW-DF2 single point on a slab in our DFT code, with a search for lower electronic states (156 atoms): 546 s on 32 vCPUs (AMD EPYC).", "a search for a fragment's poses with the learned potential PET-MAD (116 atoms): 797 s on 16 vCPUs (AMD EPYC).", "a search for a step's saddles with the learned potential PET-MAD, 2 runs (116 to 172 atoms): 795 to 1,451 s each on 16 vCPUs (AMD EPYC, Intel Xeon).", "a search for a fragment's poses among spectators with the learned potential PET-MAD (172 atoms): 1,064 s on 16 vCPUs (AMD EPYC).", "rev-vdW-DF2 search for a saddle and its ends in our DFT code, with the learned potential PET-MAD choosing the steps (172 atoms): 1,540 s on 16 vCPUs (AMD EPYC).", "rev-vdW-DF2 single point on a slab in our DFT code, with a search for lower electronic states, 3 runs (156 to 172 atoms): 96 to 1,074 s each on 16 vCPUs (AMD EPYC).", "r²SCAN+rVV10 single point on a slab in our DFT code, with a search for lower electronic states, 2 runs (156 to 172 atoms): 453 to 575 s each on 16 vCPUs (AMD EPYC).", "optB88-vdW single point on a slab in our DFT code, with a search for lower electronic states, 2 runs (156 to 172 atoms): 124 to 174 s each on 16 vCPUs (AMD EPYC).", "RPBE single point on a slab in our DFT code, with a search for lower electronic states, 2 runs (156 to 172 atoms): 143 to 207 s each on 16 vCPUs (AMD EPYC, Intel Xeon).", "rev-vdW-DF2 force constants of an adsorbate by finite differences in our DFT code, 3 runs (172 atoms): 1,086 to 2,456 s each on 16 vCPUs (AMD EPYC, Intel Xeon)."]}